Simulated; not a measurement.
{"what": "Decomposition of Al(CH3CH(CH2)CH3)2Cp in the gas", "formula": "AlC13H23", "abbreviations": {"CH3CH(CH2)CH3": "isobutyl, bound by its CH2", "Cp": "cyclopentadienyl, C5H5"}, "about": "The first step by which one uncharged molecule falls into two, in the gas, which competes with atomic layer deposition. Routes of several steps, chains of radicals, reactions between molecules and those on surfaces weren't searched, and any of them can be far faster. The molecule is a precursor, a co-reactant or a possible by-product of a cycle that deposits a conductor, and may never have been made. Formulas show which atoms are joined, and no multiple bonds.", "method": {"program": "The DFT code, in Gaussian basis sets, with all electrons and scalar relativity (X2C), but for the values that are marked as in plane waves.", "search": "The learned potential OrbMol-v2 searched each species' shapes, conformers and spins. It also ranked the breaking of every bond outside a ring, and the usual eliminations, in which an atom or group moves through a ring of up to six to another that then leaves. It sought the saddles of up to six with low products. DFT followed the loss of each ligand from a metal, and what the potential found likeliest of the rest. Retro-ene steps, those that break two bonds of a ring, and most within one alkyl group weren't searched.", "structures": "The lowest few forms of each low spin, and the saddles, were relaxed in PBE0-D3(BJ), which also gave the harmonic vibrations. That used x2c-TZVPPall on C and H, and the energies' basis on other atoms.", "energies": "Single points on those structures, each with a search for lower electronic states, in x2c-TZVPPall (quadruple zeta from K on) with added diffuse functions, and with no counterpoise correction. Open shells are unrestricted, and so is a singlet where that lowers it. Each species has the spin that is lowest in ωB97M-V, which is the main method, and a saddle has the molecule's. ωB97M(2) is a double hybrid, which can fail badly for a partly filled d shell.", "CCSD(T)": "On restricted Hartree–Fock orbitals, in x2c-TZVPPall, plus MP2's change on going to x2c-QZVPPall with added diffuse functions. Hf to Hg instead have cc-pwCVTZ-PP and cc-pwCVQZ-PP, with core potentials. The valence is correlated, with any shells just under it. It isn't extrapolated to a complete basis.", "plane_waves": "Four functionals that are used on metals' surfaces are shown for comparison, and enter no rate. They are PAW single points on the same structures and spins, with 10 Å or more between periodic images, and cutoffs centred on 510 or 570 eV. RPBE has no dispersion, and optB88-vdW is close kin to rev-vdW-DF2, so their agreement shows little.", "thermal_terms": "An ideal gas of rigid rotors with unscaled harmonic vibrations, in one conformer. The entropy of modes under about 100 cm⁻¹ is damped by Grimme's formula. All the methods share these terms, and the spin–orbit shift.", "charges_and_bond_orders": "Intrinsic charges come from the DFT code's own form of intrinsic atomic orbitals, and bond orders are Wiberg–Mayer indices in similar orbitals.", "rates": "A channel with a saddle has transition-state theory's rate, with no tunnelling. One without is a rough ceiling, as no path was calculated: the equilibrium constant, times the rate at which its products would rejoin at every collision of hard spheres 5 Å across. That ceiling and kT/h cap every channel. A barrier to rejoining, a change of spin or the need to line up can make the real rate lower by powers of ten. Each is then slowed to 100 Pa of N2 by Lindemann and Hinshelwood's formula, with strong collisions and harmonic states. They're forward rates alone, and an error of 10 kJ/mol changes one 8-fold at 300 °C. The shared entropies' error can be tenfold too, and isn't in the spread."}, "check_against_measurements": "A check on 9 measured activation energies (of β-hydride elimination from alkyls of B, Al and Ga, and of the decay of SiH4, Si2H6 and GeH4) missed its marks, as only 5 gave a saddle in PBE0. With ωB97M-V added for such saddles, 9 of the same cases give one, and ωB97M-V is off by a mean of 10 kJ/mol (6.3%), and most on Si2H6, whose saddle lies under its products. Its changes between like molecules are 83% off, and too few are clear for a verdict. On 36 measured main-group bond enthalpies (nearly all to H, halogens or alkyls, and none of them to Ga or In), ωB97M-V is off by a mean of 10 kJ/mol (3.1%), and passes the marks that were set beforehand. Against 5 measured rates of silanes' and aluminium alkyls' eliminations at high pressure, the rates were off by a mean factor of 18.1 in ωB97M-V, 19.8 in PBE0-D3(BJ) and 86.0 in r²SCAN-D4. As free-energy barriers, in ωB97M-V, 8 differences between them of over 0.2 eV (0.68 on average) were 29% off, and 100% had the right sign. So ωB97M-V missed our pass mark (tenfold, with differences under 50% off and 85% right in sign). No transition metal's rate was checked, nor the slowing at low pressure.", "searched": {"starts_of_the_molecule": 44, "channels_ranked_by_the_learned_potential": 20, "saddles_sought": 6, "saddles_that_it_found": 5}, "channels": [{"reaction": "Al(CH3CH(CH2)CH3)2Cp → AlH(CH3CH(CH2)CH3)Cp + CH3C(CH2)CH3", "how": "H moves from C to Al through a ring of 4 atoms, and the bond between that Al and C breaks", "products_less_the_molecule": {"enthalpy_at_298_K_kJ_per_mol": {"ωB97M-V": 105.3, "PBE0-D3(BJ)": 111.1, "r²SCAN-D4": 103.3, "ωB97M(2)": 104.5, "CCSD(T)": 101.9}, "agreement": "They agree on its sign, and span 9 kJ/mol, or 9% of ωB97M-V's.", "the_same_in_plane_waves": {"rev-vdW-DF2": 91.9, "r²SCAN+rVV10": 104.9, "optB88-vdW": 93.2, "RPBE": 53.5}, "PBE0-D3(BJ)_entropy_at_298_K_and_1_bar_J_per_mol_K": 180}, "saddle": {"notes": "It's the lowest of 40 tries with the learned potential, refined in PBE0-D3(BJ). Only the potential's own saddle, which lies close by, was followed downhill to both sides.", "over_the_molecule": {"enthalpy_at_298_K_kJ_per_mol": {"ωB97M-V": 137.5, "PBE0-D3(BJ)": 128.1, "r²SCAN-D4": 115.4, "ωB97M(2)": 138.7, "CCSD(T)": 137.6}, "agreement": "They agree on its sign, and span 23 kJ/mol, or 17% of ωB97M-V's.", "the_same_in_plane_waves": {"rev-vdW-DF2": 106.9, "r²SCAN+rVV10": 115.8, "optB88-vdW": 105.2, "RPBE": 114.9}, "PBE0-D3(BJ)_entropy_at_298_K_and_1_bar_J_per_mol_K": -6}, "in_PBE0-D3(BJ)": {"imaginary_wavenumber_cm⁻¹": 587, "breaking": [{"bond": "C–H", "length_Å": 1.747, "PBE0_order": 0.24}, {"bond": "Al–C", "length_Å": 2.132, "PBE0_order": 0.43}], "forming": [{"bond": "Al–H", "length_Å": 1.67, "PBE0_order": 0.53}], "atoms_Å": "Al 0.000 0.000 0.000; C 0.547 -1.103 -1.740; H -0.094 -0.733 -2.532; H 1.615 -0.986 -1.884; C 0.088 -2.154 -0.932; H -0.394 -1.502 0.615; C -1.275 -2.726 -1.183; H -1.193 -3.434 -2.015; H -1.987 -1.954 -1.470; H -1.659 -3.256 -0.312; C 1.082 -3.086 -0.310; H 1.354 -3.835 -1.062; H 1.994 -2.566 -0.019; H 0.671 -3.599 0.558; C -1.610 1.026 -0.479; H -2.136 0.422 -1.233; H -1.278 1.925 -1.008; C -2.602 1.407 0.619; H -2.076 2.034 1.347; C -3.757 2.224 0.052; H -4.454 2.533 0.835; H -4.318 1.636 -0.681; H -3.394 3.122 -0.452; C -3.127 0.184 1.353; H -3.643 -0.489 0.660; H -3.837 0.461 2.136; H -2.316 -0.383 1.816; C 0.650 2.269 1.794; H 0.014 2.883 2.414; C 0.980 0.946 2.039; H 0.704 0.356 2.901; C 1.775 0.474 0.932; H 2.408 -0.404 0.955; C 1.933 1.592 0.041; H 2.494 1.578 -0.882; C 1.233 2.665 0.569; H 1.108 3.628 0.096"}}, "forward_rate_at_300_°C": {"log10_per_s_in_100_Pa_of_N2": {"ωB97M-V": 0.4, "PBE0-D3(BJ)": 1.3, "r²SCAN-D4": 2.4, "ωB97M(2)": 0.3, "CCSD(T)": 0.4}, "in_ωB97M-V": {"at_high_pressure": {"log10_per_s": 0.4, "Arrhenius_energy_kJ_per_mol": 145, "log10_of_the_prefactor_per_s": 13.7}, "log10_of_the_share_of_10_Pa_of_this_reactant_that_this_step_alone_would_split_at_equilibrium": 0.0}}}, {"reaction": "Al(CH3CH(CH2)CH3)2Cp → Al(CH3CH(CH2)CH3)(CH3)Cp + CH3CHCH2", "how": "C moves from C to Al, in a form in which a ligand has partly or wholly let go of the metal", "products_less_the_molecule": {"enthalpy_at_298_K_kJ_per_mol": {"ωB97M-V": 81.9, "PBE0-D3(BJ)": 91.0, "r²SCAN-D4": 80.4, "ωB97M(2)": 83.4, "CCSD(T)": 79.5}, "agreement": "They agree on its sign, and span 11 kJ/mol, or 14% of ωB97M-V's.", "the_same_in_plane_waves": {"rev-vdW-DF2": 76.1, "r²SCAN+rVV10": 83.1, "optB88-vdW": 74.8, "RPBE": 34.3}, "PBE0-D3(BJ)_entropy_at_298_K_and_1_bar_J_per_mol_K": 200}, "saddle": {"notes": "It's the lowest of 40 tries with the learned potential, refined in PBE0-D3(BJ). Only the potential's own saddle, which lies close by, was followed downhill to both sides. At the saddle these bonds of the molecule are already open: Al–C (3.13 Å). So it may join an isomer of the molecule to a complex of the products. The opening's own barrier wasn't calculated, which makes the rate a ceiling for this route, and another molecule's saddle may be of another kind.", "over_the_molecule": {"enthalpy_at_298_K_kJ_per_mol": {"ωB97M-V": 181.2, "PBE0-D3(BJ)": 173.8, "r²SCAN-D4": 156.5, "ωB97M(2)": 185.0, "CCSD(T)": 181.6}, "agreement": "They agree on its sign, and span 28 kJ/mol, or 16% of ωB97M-V's.", "the_same_in_plane_waves": {"rev-vdW-DF2": 152.4, "r²SCAN+rVV10": 157.2, "optB88-vdW": 148.8, "RPBE": 158.3}, "PBE0-D3(BJ)_entropy_at_298_K_and_1_bar_J_per_mol_K": -17}, "in_PBE0-D3(BJ)": {"imaginary_wavenumber_cm⁻¹": 446, "breaking": [{"bond": "C–C", "length_Å": 2.152, "PBE0_order": 0.42}, {"bond": "Al–C", "length_Å": 2.032, "PBE0_order": 0.48}], "forming": [{"bond": "Al–C", "length_Å": 2.161, "PBE0_order": 0.39}], "atoms_Å": "Al 0.000 0.000 0.000; C 0.450 -0.698 -1.855; H -0.193 -0.192 -2.567; H 1.512 -0.647 -2.073; C -0.031 -1.927 -1.313; H -1.061 -2.173 -1.541; C 0.888 -3.100 -1.205; H 1.856 -2.805 -0.798; H 1.060 -3.473 -2.220; H 0.483 -3.913 -0.605; C -0.525 -1.945 0.782; H 0.341 -2.423 1.235; H -0.989 -1.297 1.540; H -1.277 -2.692 0.542; C -1.677 1.029 0.051; H -1.582 1.805 0.818; H -2.461 0.351 0.413; C -2.133 1.673 -1.259; H -2.192 0.895 -2.033; C -3.524 2.280 -1.124; H -3.867 2.718 -2.065; H -3.521 3.070 -0.368; H -4.254 1.529 -0.814; C -1.143 2.725 -1.736; H -1.051 3.523 -0.993; H -1.463 3.177 -2.678; H -0.145 2.304 -1.881; C 1.100 0.556 2.301; H 0.862 -0.170 3.065; C 1.749 0.262 1.050; H 2.370 -0.608 0.868; C 1.899 1.528 0.367; H 2.392 1.667 -0.584; C 1.312 2.506 1.148; H 1.202 3.546 0.875; C 0.826 1.910 2.336; H 0.284 2.421 3.118"}}, "ceiling_on_the_forward_rate_at_300_°C": {"log10_per_s_in_100_Pa_of_N2": {"ωB97M-V": -4.1, "PBE0-D3(BJ)": -3.4, "r²SCAN-D4": -1.8, "ωB97M(2)": -4.4, "CCSD(T)": -4.1}, "in_ωB97M-V": {"at_high_pressure": {"log10_per_s": -4.1, "Arrhenius_energy_kJ_per_mol": 190, "log10_of_the_prefactor_per_s": 13.2}, "log10_of_the_share_of_10_Pa_of_this_reactant_that_this_step_alone_would_split_at_equilibrium": 0.0}}}, {"reaction": "Al(CH3CH(CH2)CH3)2Cp → Al(CH3CH(CH2)CH3)Cp + CH3CH(CH2)CH3", "how": "a ligand leaves the metal", "products_less_the_molecule": {"enthalpy_at_298_K_kJ_per_mol": {"ωB97M-V": 319.3, "PBE0-D3(BJ)": 293.2, "r²SCAN-D4": 279.2, "ωB97M(2)": 314.6, "CCSD(T)": 308.6}, "agreement": "They agree on its sign, and span 40 kJ/mol, or 13% of ωB97M-V's.", "the_same_in_plane_waves": {"rev-vdW-DF2": 285.7, "r²SCAN+rVV10": 279.4, "optB88-vdW": 287.8, "RPBE": 239.7}, "PBE0-D3(BJ)_entropy_at_298_K_and_1_bar_J_per_mol_K": 199}, "ceiling_on_the_forward_rate_at_300_°C": {"log10_per_s_in_100_Pa_of_N2": {"ωB97M-V": -8.5, "PBE0-D3(BJ)": -6.1, "r²SCAN-D4": -4.9, "ωB97M(2)": -8.1, "CCSD(T)": -7.6}, "in_ωB97M-V": {"at_high_pressure": {"log10_per_s": -8.5, "Arrhenius_energy_kJ_per_mol": 323, "log10_of_the_prefactor_per_s": 20.9}, "log10_of_the_share_of_10_Pa_of_this_reactant_that_this_step_alone_would_split_at_equilibrium": -7.1}}}, {"reaction": "Al(CH3CH(CH2)CH3)2Cp → Al(CH3CH(CH2)CH3)(CH3CHCH2)Cp + CH3", "how": "a covalent bond breaks", "products_less_the_molecule": {"enthalpy_at_298_K_kJ_per_mol": {"ωB97M-V": 337.0, "PBE0-D3(BJ)": 318.4, "r²SCAN-D4": 292.0, "ωB97M(2)": 342.6}, "agreement": "They agree on its sign, and span 51 kJ/mol, or 15% of ωB97M-V's.", "the_same_in_plane_waves": {"rev-vdW-DF2": 310.3, "r²SCAN+rVV10": 294.0, "optB88-vdW": 303.8, "RPBE": 276.0}, "PBE0-D3(BJ)_entropy_at_298_K_and_1_bar_J_per_mol_K": 166}, "ceiling_on_the_forward_rate_at_300_°C": {"log10_per_s_in_100_Pa_of_N2": {"ωB97M-V": -11.7, "PBE0-D3(BJ)": -10.0, "r²SCAN-D4": -7.6, "ωB97M(2)": -12.2}, "in_ωB97M-V": {"at_high_pressure": {"log10_per_s": -11.7, "Arrhenius_energy_kJ_per_mol": 342, "log10_of_the_prefactor_per_s": 19.5}, "log10_of_the_share_of_10_Pa_of_this_reactant_that_this_step_alone_would_split_at_equilibrium": -8.8}}}, {"reaction": "Al(CH3CH(CH2)CH3)2Cp → Al(CH3CH(CH2)CH3)2 + Cp", "how": "a ligand leaves the metal", "products_less_the_molecule": {"enthalpy_at_298_K_kJ_per_mol": {"ωB97M-V": 354.4, "PBE0-D3(BJ)": 330.3, "r²SCAN-D4": 322.2, "ωB97M(2)": 348.5, "CCSD(T)": 338.9}, "agreement": "They agree on its sign, and span 32 kJ/mol, or 9% of ωB97M-V's.", "the_same_in_plane_waves": {"rev-vdW-DF2": 315.9, "r²SCAN+rVV10": 325.1, "optB88-vdW": 313.2, "RPBE": 264.7}, "PBE0-D3(BJ)_entropy_at_298_K_and_1_bar_J_per_mol_K": 202}, "ceiling_on_the_forward_rate_at_300_°C": {"log10_per_s_in_100_Pa_of_N2": {"ωB97M-V": -11.9, "PBE0-D3(BJ)": -9.7, "r²SCAN-D4": -8.9, "ωB97M(2)": -11.3, "CCSD(T)": -10.4}, "in_ωB97M-V": {"at_high_pressure": {"log10_per_s": -11.9, "Arrhenius_energy_kJ_per_mol": 355, "log10_of_the_prefactor_per_s": 20.5}, "log10_of_the_share_of_10_Pa_of_this_reactant_that_this_step_alone_would_split_at_equilibrium": -8.8}}}, {"reaction": "Al(CH3CH(CH2)CH3)2Cp → AlCp + CH3CH(CH3)CH2CH2CH(CH3)CH3", "how": "an elimination", "products_less_the_molecule": {"enthalpy_at_298_K_kJ_per_mol": {"ωB97M-V": 28.5, "PBE0-D3(BJ)": 32.6, "r²SCAN-D4": 46.3, "ωB97M(2)": 20.8, "CCSD(T)": 25.4}, "agreement": "They agree on its sign, and span 25 kJ/mol, or 89% of ωB97M-V's.", "the_same_in_plane_waves": {"rev-vdW-DF2": 18.0, "r²SCAN+rVV10": 45.6, "optB88-vdW": 26.2, "RPBE": -9.1}, "PBE0-D3(BJ)_entropy_at_298_K_and_1_bar_J_per_mol_K": 143}, "saddle": "In 24 tries the learned potential found no saddle that joins these, which doesn't show that there is none. It has no rate."}], "these_channels_together": {"conditions": "10 Pa of the vapour in 100 Pa of N2. In ωB97M-V at 300 °C the fastest is Al(CH3CH(CH2)CH3)2Cp → AlH(CH3CH(CH2)CH3)Cp + CH3C(CH2)CH3, which has the rate of its saddle. It's for single molecules, with no oligomer counted.", "fastest_of_them_at_300_°C": "the same in every method", "log10_of_the_forward_rate_per_s": {"100 °C": {"ωB97M-V": -6.6, "PBE0-D3(BJ)": -5.3, "r²SCAN-D4": -3.5, "ωB97M(2)": -6.8, "CCSD(T)": -6.6}, "200 °C": {"ωB97M-V": -2.4, "PBE0-D3(BJ)": -1.3, "r²SCAN-D4": 0.1, "ωB97M(2)": -2.5, "CCSD(T)": -2.4}, "300 °C": {"ωB97M-V": 0.4, "PBE0-D3(BJ)": 1.3, "r²SCAN-D4": 2.4, "ωB97M(2)": 0.3, "CCSD(T)": 0.4}, "400 °C": {"ωB97M-V": 2.4, "PBE0-D3(BJ)": 3.1, "r²SCAN-D4": 4.1, "ωB97M(2)": 2.3, "CCSD(T)": 2.4}}, "spread_across_methods_in_powers_of_ten": {"100 °C": 3.3, "200 °C": 2.6, "300 °C": 2.1, "400 °C": 1.8}, "°C_at_which_the_forward_rate_reaches_0.01_per_s": {"ωB97M-V": 210, "PBE0-D3(BJ)": 180, "r²SCAN-D4": 135, "ωB97M(2)": 215, "CCSD(T)": 210}, "°C_at_which_Al(CH3CH(CH2)CH3)2Cp → AlH(CH3CH(CH2)CH3)Cp + CH3C(CH2)CH3_alone_would_split_1%_of_10_Pa_of_its_reactant_at_equilibrium": {"ωB97M-V": 40, "PBE0-D3(BJ)": 60, "r²SCAN-D4": 35, "ωB97M(2)": 40, "CCSD(T)": 30}}, "species": [{"species": "Al(CH3CH(CH2)CH3)2Cp", "spin_in_ωB97M-V": "singlet", "in_PBE0-D3(BJ)": {"ligands": [{"ligand": "CH3CH(CH2)CH3", "count": 2, "distances_Å": {"Al–C": [1.982]}, "summed_bond_order": 0.78, "intrinsic_charge_e": -0.37}, {"ligand": "Cp", "count": 1, "distances_Å": {"Al–C": [2.276, 2.276, 2.292, 2.319, 2.323]}, "summed_bond_order": 1.02, "intrinsic_charge_e": -0.35}], "centre's_charge_e": {"intrinsic": 1.1, "Bader": 2.31}, "dipole_moment_D": 0.81, "highest_filled_level_eV": -5.97, "orbital_gap_eV": 5.65, "zero_point_energy_kJ_per_mol": 856.6, "entropy_at_298_K_J_per_mol_K": 560, "atoms_Å": "Al 0.000 0.000 0.000; C 0.415 -1.433 -1.305; H 0.344 -1.009 -2.316; H 1.449 -1.781 -1.202; C -0.533 -2.630 -1.196; H -1.561 -2.271 -1.325; C -0.269 -3.666 -2.281; H 0.746 -4.065 -2.189; H -0.361 -3.224 -3.275; H -0.966 -4.507 -2.218; C -0.444 -3.271 0.183; H 0.575 -3.617 0.381; H -0.710 -2.564 0.976; H -1.112 -4.130 0.274; C -1.926 0.460 -0.110; H -2.163 1.344 0.494; H -2.501 -0.364 0.333; C -2.405 0.693 -1.545; H -2.184 -0.205 -2.135; C -3.909 0.928 -1.613; H -4.253 1.066 -2.642; H -4.181 1.823 -1.046; H -4.456 0.086 -1.184; C -1.657 1.854 -2.185; H -1.811 2.773 -1.611; H -1.994 2.039 -3.208; H -0.579 1.668 -2.226; C 0.837 0.192 2.108; H 0.408 -0.353 2.935; C 1.916 -0.240 1.292; H 2.404 -1.200 1.350; C 2.166 0.755 0.339; H 2.888 0.702 -0.461; C 1.249 1.818 0.561; H 1.187 2.733 -0.008; C 0.463 1.485 1.683; H -0.347 2.072 2.084"}}, {"species": "Al(CH3CH(CH2)CH3)Cp", "spin_in_ωB97M-V": "doublet", "in_PBE0-D3(BJ)": {"ligands": [{"ligand": "CH3CH(CH2)CH3", "count": 1, "distances_Å": {"Al–C": [2.017]}, "summed_bond_order": 0.82, "intrinsic_charge_e": -0.33}, {"ligand": "Cp", "count": 1, "distances_Å": {"Al–C": [2.244, 2.267, 2.303, 2.389, 2.428]}, "summed_bond_order": 1.12, "intrinsic_charge_e": -0.33}], "centre's_charge_e": {"intrinsic": 0.67, "Bader": 1.51}, "atoms_Å": "Al 0.000 0.000 0.000; C 1.822 0.564 0.659; H 1.955 1.594 0.303; H 2.571 -0.044 0.138; C 2.039 0.480 2.166; H 1.245 1.050 2.666; C 3.371 1.099 2.576; H 3.433 2.144 2.262; H 4.201 0.562 2.107; H 3.515 1.061 3.659; C 1.953 -0.960 2.653; H 2.098 -1.029 3.733; H 0.985 -1.410 2.415; H 2.723 -1.571 2.173; C -2.363 0.307 -0.467; H -2.804 -0.022 -1.395; C -1.694 1.539 -0.262; H -1.609 2.343 -0.976; C -1.212 1.557 1.068; H -0.662 2.361 1.533; C -1.516 0.310 1.656; H -1.273 0.008 2.663; C -2.238 -0.455 0.701; H -2.595 -1.463 0.845"}}, {"species": "CH3CH(CH2)CH3", "spin_in_ωB97M-V": "doublet", "in_PBE0-D3(BJ)": {"bond_lengths_Å": {"C–H": [1.08, 1.09, 1.1], "C–C": [1.48, 1.52]}, "atoms_Å": "C 0.000 0.000 0.000; H -0.539 0.512 0.787; H -0.554 -0.681 -0.634; C 1.479 0.079 -0.081; H 1.898 -0.704 0.575; C 1.981 -0.205 -1.493; H 1.623 0.559 -2.188; H 3.072 -0.210 -1.528; H 1.628 -1.175 -1.850; C 1.999 1.418 0.432; H 3.091 1.441 0.431; H 1.659 1.609 1.452; H 1.643 2.235 -0.199"}}, {"species": "Al(CH3CH(CH2)CH3)2", "spin_in_ωB97M-V": "doublet", "in_PBE0-D3(BJ)": {"ligands": [{"ligand": "CH3CH(CH2)CH3", "count": 2, "distances_Å": {"Al–C": [1.985]}, "summed_bond_order": 0.85, "intrinsic_charge_e": -0.35}], "centre's_charge_e": {"intrinsic": 0.68, "Bader": 1.47}, "atoms_Å": "Al 0.000 0.000 0.000; C 1.746 0.149 0.934; H 2.427 -0.552 0.430; H 1.618 -0.246 1.952; C 2.376 1.539 1.001; H 2.494 1.913 -0.024; C 1.465 2.506 1.743; H 1.898 3.507 1.803; H 0.492 2.597 1.248; H 1.287 2.157 2.765; C 3.757 1.503 1.644; H 4.215 2.496 1.667; H 3.689 1.141 2.674; H 4.427 0.834 1.101; C -1.242 -1.436 0.578; H -0.930 -2.363 0.075; H -2.257 -1.234 0.216; C -1.265 -1.637 2.096; H -0.249 -1.884 2.428; C -2.176 -2.789 2.499; H -2.170 -2.947 3.581; H -3.207 -2.584 2.196; H -1.869 -3.721 2.019; C -1.683 -0.354 2.802; H -0.993 0.471 2.590; H -1.711 -0.479 3.887; H -2.680 -0.043 2.475"}}, {"species": "Cp", "spin_in_ωB97M-V": "doublet", "in_PBE0-D3(BJ)": {"bond_lengths_Å": {"C–H": [1.08], "C–C": [1.36, 1.37, 1.42, 1.44, 1.47]}, "atoms_Å": "C 0.000 0.000 0.000; H 0.212 0.166 -1.048; C 0.111 0.969 1.029; H 0.420 1.994 0.902; C -0.247 0.355 2.200; H -0.275 0.806 3.182; C -0.596 -1.044 1.906; H -0.916 -1.769 2.640; C -0.442 -1.245 0.572; H -0.614 -2.160 0.027"}}, {"species": "Al(CH3CH(CH2)CH3)(CH3CHCH2)Cp", "spin_in_ωB97M-V": "doublet", "in_PBE0-D3(BJ)": {"ligands": [{"ligand": "CH3CH(CH2)CH3", "count": 1, "distances_Å": {"Al–C": [1.961]}, "summed_bond_order": 0.85, "intrinsic_charge_e": -0.33}, {"ligand": "CH3CHCH2", "count": 1, "distances_Å": {"Al–C": [2.072, 2.18]}, "summed_bond_order": 0.91, "intrinsic_charge_e": -0.32}, {"ligand": "Cp", "count": 1, "distances_Å": {"Al–C": [2.14, 2.152]}, "summed_bond_order": 0.67, "intrinsic_charge_e": -0.4}], "centre's_charge_e": {"intrinsic": 1.06, "Bader": 2.27}, "atoms_Å": "Al 0.000 0.000 0.000; C 1.652 0.918 0.525; H 1.392 1.839 1.058; H 2.098 1.246 -0.426; C 2.709 0.150 1.318; H 2.273 -0.124 2.284; C 3.933 1.015 1.591; H 4.411 1.311 0.652; H 3.659 1.928 2.124; H 4.677 0.484 2.191; C 3.113 -1.135 0.612; H 3.869 -1.684 1.178; H 2.256 -1.799 0.466; H 3.533 -0.917 -0.375; C -0.468 0.284 -1.998; H 0.085 1.150 -2.352; H -1.531 0.295 -2.221; C 0.199 -0.988 -1.933; H 1.273 -1.001 -2.102; C -0.528 -2.271 -2.171; H -0.572 -2.499 -3.244; H -1.562 -2.217 -1.821; H -0.048 -3.119 -1.678; C -0.330 -1.284 2.284; H 0.375 -2.019 2.645; C -1.141 -1.431 1.133; H -1.307 -2.342 0.577; C -1.889 -0.207 0.985; H -2.698 -0.042 0.289; C -1.498 0.650 2.040; H -1.851 1.660 2.184; C -0.554 -0.018 2.829; H -0.028 0.406 3.672"}}, {"species": "CH3", "spin_in_ωB97M-V": "doublet", "in_PBE0-D3(BJ)": {"bond_lengths_Å": {"C–H": [1.08]}, "atoms_Å": "C 0.000 0.000 0.000; H 0.208 0.568 0.894; H -0.318 -1.029 0.076; H 0.110 0.460 -0.970"}}, {"species": "AlH(CH3CH(CH2)CH3)Cp", "spin_in_ωB97M-V": "singlet", "in_PBE0-D3(BJ)": {"ligands": [{"ligand": "CH3CH(CH2)CH3", "count": 1, "distances_Å": {"Al–C": [1.972]}, "summed_bond_order": 0.8, "intrinsic_charge_e": -0.36}, {"ligand": "Cp", "count": 1, "distances_Å": {"Al–C": [2.241, 2.254, 2.254, 2.349, 2.35]}, "summed_bond_order": 1.04, "intrinsic_charge_e": -0.35}, {"ligand": "H", "count": 1, "distances_Å": {"Al–H": [1.601]}, "summed_bond_order": 0.85, "intrinsic_charge_e": -0.26}], "centre's_charge_e": {"intrinsic": 0.97, "Bader": 2.29}, "atoms_Å": "Al 0.000 0.000 0.000; C -0.292 -1.436 -1.320; H -0.274 -0.981 -2.320; H -1.293 -1.872 -1.211; C 0.765 -2.535 -1.232; H 1.754 -2.068 -1.321; C 0.707 -3.224 0.124; H 0.892 -2.518 0.941; H 1.452 -4.019 0.207; H -0.279 -3.671 0.286; C 0.625 -3.552 -2.357; H -0.347 -4.051 -2.301; H 1.400 -4.321 -2.305; H 0.692 -3.069 -3.334; C -0.594 1.691 1.346; H 0.210 2.218 1.835; C -1.225 0.519 1.819; H -1.040 0.040 2.768; C -2.187 0.121 0.851; H -2.812 -0.756 0.910; C -2.112 1.006 -0.228; H -2.668 0.932 -1.150; C -1.102 1.966 0.057; H -0.807 2.788 -0.578; H 1.559 0.184 0.315"}}, {"species": "CH3C(CH2)CH3", "spin_in_ωB97M-V": "singlet", "in_PBE0-D3(BJ)": {"bond_lengths_Å": {"C–H": [1.08, 1.09], "C–C": [1.33, 1.5]}, "atoms_Å": "C 0.000 0.000 0.000; H -0.482 0.463 -0.853; H 0.556 0.648 0.667; C -0.087 -1.308 0.218; C 0.572 -1.965 1.389; H 1.279 -2.731 1.056; H -0.168 -2.475 2.014; H 1.108 -1.246 2.008; C -0.849 -2.218 -0.691; H -1.301 -1.676 -1.521; H -1.642 -2.738 -0.144; H -0.194 -2.993 -1.101"}}, {"species": "Al(CH3CH(CH2)CH3)(CH3)Cp", "spin_in_ωB97M-V": "singlet", "in_PBE0-D3(BJ)": {"ligands": [{"ligand": "CH3CH(CH2)CH3", "count": 1, "distances_Å": {"Al–C": [1.978]}, "summed_bond_order": 0.79, "intrinsic_charge_e": -0.37}, {"ligand": "CH3", "count": 1, "distances_Å": {"Al–C": [1.974]}, "summed_bond_order": 0.79, "intrinsic_charge_e": -0.4}, {"ligand": "Cp", "count": 1, "distances_Å": {"Al–C": [2.237, 2.259, 2.27, 2.381, 2.39]}, "summed_bond_order": 1.02, "intrinsic_charge_e": -0.36}], "centre's_charge_e": {"intrinsic": 1.13, "Bader": 2.31}, "atoms_Å": "Al 0.000 0.000 0.000; C 1.740 -0.786 -0.517; H 2.250 -0.062 -1.168; H 1.610 -1.689 -1.124; C 2.632 -1.104 0.684; H 2.765 -0.186 1.270; C 1.972 -2.136 1.588; H 2.595 -2.377 2.452; H 1.788 -3.065 1.039; H 1.008 -1.783 1.969; C 4.014 -1.581 0.255; H 4.658 -1.782 1.115; H 3.935 -2.504 -0.327; H 4.509 -0.837 -0.372; C 0.243 1.337 1.431; H 1.086 1.996 1.196; H 0.497 0.843 2.375; H -0.629 1.967 1.620; C -1.667 0.497 -1.440; H -1.697 1.455 -1.938; C -2.221 0.204 -0.174; H -2.688 0.911 0.493; C -1.951 -1.154 0.112; H -2.234 -1.679 1.012; C -1.310 -1.718 -1.022; H -0.948 -2.731 -1.098; C -1.134 -0.709 -1.971; H -0.616 -0.806 -2.912"}}, {"species": "CH3CHCH2", "spin_in_ωB97M-V": "singlet", "in_PBE0-D3(BJ)": {"bond_lengths_Å": {"C–H": [1.08, 1.09], "C–C": [1.32, 1.49]}, "atoms_Å": "C 0.000 0.000 0.000; H 0.525 0.502 0.806; H -0.525 0.626 -0.711; C 0.003 -1.321 -0.107; H -0.538 -1.779 -0.932; C 0.697 -2.253 0.824; H 1.432 -2.864 0.292; H 1.212 -1.713 1.619; H -0.012 -2.948 1.284"}}, {"species": "AlCp", "spin_in_ωB97M-V": "singlet", "in_PBE0-D3(BJ)": {"ligands": [{"ligand": "Cp", "count": 1, "distances_Å": {"Al–C": [2.342, 2.342, 2.342, 2.343, 2.343]}, "summed_bond_order": 1.25, "intrinsic_charge_e": -0.29}], "centre's_charge_e": {"intrinsic": 0.29, "Bader": 0.79}, "atoms_Å": "Al 0.000 0.000 0.000; C 0.377 0.724 -2.195; H -0.031 0.168 -3.026; C -0.265 1.775 -1.506; H -1.249 2.164 -1.717; C 0.598 2.214 -0.479; H 0.390 2.998 0.232; C 1.773 1.434 -0.534; H 2.621 1.518 0.128; C 1.637 0.513 -1.595; H 2.361 -0.231 -1.885"}}, {"species": "CH3CH(CH3)CH2CH2CH(CH3)CH3", "spin_in_ωB97M-V": "singlet", "in_PBE0-D3(BJ)": {"bond_lengths_Å": {"C–H": [1.09, 1.1], "C–C": [1.52, 1.53]}, "atoms_Å": "C 0.000 0.000 0.000; H -0.055 -0.863 0.671; H 0.755 -0.214 -0.757; H -0.963 0.086 -0.508; C 0.318 1.265 0.784; H 0.407 2.093 0.069; C -0.813 1.594 1.746; H -0.942 0.790 2.478; H -1.762 1.716 1.219; H -0.613 2.515 2.297; C 1.642 1.159 1.534; H 1.781 2.072 2.126; H 1.565 0.339 2.257; C 2.859 0.962 0.646; H 2.825 -0.025 0.172; H 2.822 1.692 -0.171; C 4.199 1.105 1.363; H 4.222 2.099 1.827; C 5.345 1.024 0.366; H 6.311 1.167 0.857; H 5.364 0.044 -0.120; H 5.248 1.780 -0.415; C 4.374 0.068 2.462; H 4.313 -0.944 2.049; H 3.611 0.158 3.237; H 5.349 0.170 2.944"}}], "relaxed_again_in_plane_waves": {"method": "From the same search, relaxed in rev-vdW-DF2 with the spin held, and with vibrations by finite differences. Its entropy is harmonic, at 1 bar, with softer modes raised to 50 cm⁻¹.", "species": [{"species": "Al(CH3CH(CH2)CH3)2Cp", "in_rev-vdW-DF2": {"spin": "singlet", "entropy_at_298_K_J_per_mol_K": 584, "wavenumbers_cm⁻¹_(imaginary_as_negative)": "31 38 43 44 48 76 93 114 149 180 206 217 236 238 255 263 280 330 371 374 402 412 450 575 595 617 639 664 681 739 742 780 798 800 824 830 841 886 896 897 928 929 936 936 982 990 993 1001 1045 1048 1054 1058 1114 1143 1146 1158 1159 1185 1189 1242 1301 1306 1308 1309 1338 1347 1348 1352 1366 1367 1390 1393 1428 1430 1430 1440 1440 1443 1450 1450 1452 1454 2881 2885 2890 2903 2913 2914 2925 2926 2926 2966 2970 2972 2986 2988 2997 2998 3001 3001 3107 3113 3124 3129 3142"}}]}, "run_times": ["search over shapes, conformers and spins, with the learned potential OrbMol-v2, 6 runs (25 to 37 atoms): 85 to 448 s each on 16 vCPUs (AMD EPYC, Intel Xeon).", "rev-vdW-DF2 relaxations and vibrations in plane waves, in the DFT code (37 atoms): 2,237 s on 16 vCPUs (AMD EPYC).", "single points in four functionals in plane waves, in the DFT code, 10 runs (24 to 37 atoms): 96 to 366 s each on 16 vCPUs (AMD EPYC).", "PBE0-D3(BJ) relaxations and vibrations, in the DFT code, 3 runs (28 to 37 atoms): 181 to 568 s each on 16 vCPUs (AMD EPYC).", "single points in four functionals, with PBE0's charges and bond orders, in the DFT code, 5 runs (28 to 37 atoms): 115 to 269 s each on 16 vCPUs (AMD EPYC).", "survey of the ways to fall apart, with the learned potential OrbMol-v2 (37 atoms): 108 s on 16 vCPUs (AMD EPYC).", "CCSD(T) in a triple-zeta basis, and MP2 in a quadruple-zeta one, in the DFT code, 3 runs (27 to 37 atoms): 52 to 68 s each on one H200.", "search over shapes, conformers and spins, with the learned potential OrbMol-v2, 7 runs (4 to 24 atoms): 16 to 116 s each on 4 vCPUs (AMD EPYC, Intel Xeon).", "PBE0-D3(BJ) relaxations and vibrations, in the DFT code, 4 runs (24 to 27 atoms): 87 to 555 s each on 8 vCPUs (AMD EPYC).", "single points in four functionals, with PBE0's charges and bond orders, in the DFT code, 4 runs (24 to 27 atoms): 68 to 216 s each on 8 vCPUs (AMD EPYC).", "CCSD(T) in a triple-zeta basis, and MP2 in a quadruple-zeta one, in the DFT code, 3 runs (24 to 37 atoms): 37 to 78 s each on one H100.", "single points in four functionals in plane waves, in the DFT code, in which at least one calculation stopped for want of memory, 4 runs (24 to 27 atoms): 64 to 122 s each on 8 vCPUs (AMD EPYC).", "PBE0-D3(BJ) relaxations and vibrations, in the DFT code, 6 runs (4 to 13 atoms): 8 to 83 s each on 4 vCPUs (AMD EPYC).", "single points in four functionals, with PBE0's charges and bond orders, in the DFT code, 6 runs (4 to 13 atoms): 8 to 52 s each on 4 vCPUs (AMD EPYC).", "CCSD(T) in a triple-zeta basis, and MP2 in a quadruple-zeta one, in the DFT code, 4 runs (9 to 13 atoms): 7 to 86 s each on 8 vCPUs (AMD EPYC).", "single points in four functionals in plane waves, in the DFT code, 6 runs (4 to 13 atoms): 65 to 94 s each on 8 vCPUs (AMD EPYC).", "CCSD(T), with no result as it ran out of memory: 32 s on one H100.", "CCSD(T), not tried on CPUs once it had given no value on a GPU: 2 s on 4 vCPUs (AMD EPYC).", "CCSD(T) in a triple-zeta basis, and MP2 in a quadruple-zeta one, in the DFT code (4 atoms): 4 s on 4 vCPUs (AMD EPYC).", "search for a saddle point, with the learned potential OrbMol-v2, 6 runs (37 atoms): 680 to 1,319 s each on 16 vCPUs (AMD EPYC, Intel Xeon).", "CCSD(T) in a triple-zeta basis, and MP2 in a quadruple-zeta one, in the DFT code, 2 runs (25 to 26 atoms): 231 to 718 s each on 32 vCPUs (AMD EPYC).", "PBE0-D3(BJ) saddle search and vibrations, in the DFT code, 2 runs (37 atoms): 217 to 258 s each on 16 vCPUs (AMD EPYC).", "CCSD(T) in a triple-zeta basis, and MP2 in a quadruple-zeta one, in the DFT code (11 atoms): 16 s on 16 vCPUs (AMD EPYC)."]}